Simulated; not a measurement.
{"material": "amorphous SiO₂/largely crystalline HfO₂ with an oxide layer of 75% Tm and 25% C", "family": "dipole layers between amorphous silica and largely crystalline hafnia", "design": {"dopant": "Tm", "codopant": "C", "share": 25}, "added_cations_1e14_per_cm2": {"C": 1.81, "Tm": 5.44}, "method": "Learned potentials made this structure. NEP89 quenched the two films, and PET-MAD relaxed them, and then, with every mass set to 25 u, melted the middle of the stack at 5000 K, held it at 3200 K for 4.5 ps, cooled it to 1400 K in 9 ps and then to 100 K, and relaxed it. r²SCAN in our DFT code at 500 eV (PAW, Γ point, dipole correction) then relaxed it for up to 12 steps, towards 0.12 eV/Å. Atoms tagged 0 stayed where the potentials put them, and those tagged 2 moved as one body. The undoped stacks' and crystalline oxides' values were calculated beforehand in our DFT code, with the same PAW files. A threshold shift is the vacuum step of a blank, which is the same stack with a layer of HfO₂, less this stack's. The learned potential is poor for open 4f shells, so it melted Lu in place of Tm, and only the DFT relaxation tells the two apart. There Tm is trivalent, with its 4f electrons held in the core, so their levels are left out of the gap. In trials with C alone, no chain of bonds joined the silica to the hafnia in 12 of 16 cells. The shift of such a cell is that of two separate faces with the oxide between them, and not of a bonded gate stack. About half of the carbon was free CO₂.", "check_against_measurements": "This method missed its check: for six elements, differences between mean shifts were 0.32 V off, where 0.25 was allowed and predicting no change gives 0.44. That supports a large change's direction, and not its size. The other quantities are unchecked. No measured shift was compared for C. No measured shift was compared for Tm.", "limits": "There is no silicon channel, gate metal or fixed charge, and the layer was put at the interface by hand. The potentials have no explicit long-range electrostatics. PET-MAD's energies favour large dipoles more than r²SCAN's do, so it probably exaggerates differences between layers. The slab's free faces can set its gap. The melt's height is fixed by an assumed volume for each oxide, which the added thickness mostly repeats.", "note": "This is one small glass. Its step scatters from glass to glass by 0.6 to 1.2 V, depending on the layer, so only the mean of many is a prediction. A state's shares are as our DFT code divides it among the atoms, and another division would give other shares.", "caution": "Some of these results are doubtful; see the notes after them.", "zero_of_the_shifts": "The blank only adds HfO₂ to HfO₂, which should shift nothing, yet its vacuum step lies 0.26 ± 0.05 V from that of the stack with no layer, for an unknown cause. So the zero of these shifts is unsure by about that much, and those from the blank were mostly more negative than the measured ones.", "threshold_shift_of_all_cells_V": {"mean": -0.318, "standard_error": 0.092, "cells": 124, "mean_from_the_stack_with_no_layer": -0.047}, "r2SCAN": {"vacuum_step_hafnia_less_silica_eV": -0.377, "slab_gap_eV": 3.951, "highest_filled_state_shares": {"Si": 0.0, "O": 0.95, "Hf": 0.05, "C": 0.0, "Tm": 0.0}, "lowest_empty_state_shares": {"Si": 0.03, "O": 0.41, "Hf": 0.54, "C": 0.0, "Tm": 0.02}, "threshold_shift_V": -1.151, "largest_force_left_eV_per_angstrom": 0.323, "dopants": {"C": {"effective_coordination_number": 2.92, "oxygen_bond_angstrom": 1.276, "share_of_its_oxygens_on_Si": 0.0, "share_of_its_oxygens_on_Hf": 0.5}, "Tm": {"effective_coordination_number": 4.93, "oxygen_bond_angstrom": 2.181, "share_of_its_oxygens_on_Si": 0.42, "share_of_its_oxygens_on_Hf": 0.61}}, "Si_O_Si_bridges": 39, "oxygens_on_one_Si": 17, "O_O_bonds": 0}, "structure_from_the_learned_potentials": {"cell_angstrom": [10.5, 10.5, 29.0], "elements": "Si O O O O O O O O O Si O Si O O Si Si Si O O O O Si O O O O O Si O O Si O O O Si Si O O O O O O O O Si O Si O O Si Si Si O Si Si Si Si O O Si O O Si O O O Si O O Si O O O Hf Hf Hf O O Hf Hf O O O O Hf O O O Hf O O Hf O O O Hf O O Hf Hf Hf O Hf O O O O Hf O Hf O O O Hf Hf O O O O Hf O Hf O Hf O O O O Hf O O O O O O O Hf O O O O Hf Hf O O O O C O O O Tm Tm Tm Tm O O C Tm O O Tm O O", "tags": "101111111000101100001001001001001111110001001000101111111000110011000111211211111111222211121212121221211221222221112122212122121222112111211222111111111111111111111", "positions_angstrom": [[5.771, 9.438, 13.301], [1.604, 3.578, 8.421], [8.954, 1.686, 9.389], [3.698, 3.622, 10.155], [7.976, 5.794, 12.206], [8.135, 9.725, 9.674], [9.13, 0.46, 11.739], [4.986, 6.646, 11.252], [5.264, 9.097, 10.221], [5.848, 6.997, 8.784], [1.526, 3.075, 6.888], [8.261, 9.441, 5.157], [9.756, 1.638, 10.796], [1.726, 1.472, 6.823], [1.944, 7.554, 18.229], [1.309, 6.723, 10.864], [8.939, 3.014, 5.803], [4.393, 4.19, 6.83], [9.164, 0.213, 7.28], [5.529, 4.785, 5.772], [4.87, 1.269, 10.123], [5.599, 0.946, 5.986], [9.341, 0.075, 5.662], [0.747, 1.136, 10.364], [7.541, 5.536, 7.341], [2.897, 3.779, 6.224], [3.379, 2.158, 14.515], [0.413, 10.182, 5.4], [8.28, 0.438, 8.6], [8.342, 9.501, 16.346], [4.138, 5.215, 8.063], [7.196, 8.347, 5.789], [10.318, 6.081, 11.285], [6.852, 9.863, 12.142], [2.79, 10.133, 9.917], [1.907, 0.472, 11.24], [2.111, 8.79, 9.016], [4.266, 9.382, 12.776], [1.435, 9.415, 7.64], [3.192, 10.084, 5.752], [8.231, 4.339, 5.1], [9.745, 3.022, 11.549], [5.116, 2.912, 7.526], [6.744, 0.899, 8.315], [8.334, 6.679, 9.59], [7.1, 5.345, 5.782], [7.702, 2.66, 6.827], [7.386, 6.855, 8.285], [3.403, 7.806, 9.088], [7.171, 6.848, 5.101], [2.865, 4.525, 9.102], [4.849, 7.533, 9.923], [4.183, 2.398, 11.087], [6.163, 7.953, 13.867], [4.511, 10.329, 9.567], [8.788, 6.724, 11.144], [8.216, 9.7, 11.32], [1.708, 10.411, 6.384], [7.702, 8.119, 7.319], [9.097, 1.572, 5.011], [2.193, 3.212, 15.003], [4.576, 6.593, 16.741], [4.488, 10.1, 7.981], [6.295, 1.896, 7.124], [0.983, 8.038, 9.886], [2.909, 1.632, 11.716], [5.653, 8.899, 5.807], [4.717, 10.113, 6.372], [10.487, 3.394, 6.314], [5.184, 2.822, 12.272], [5.28, 7.919, 17.491], [2.043, 5.635, 9.907], [4.685, 6.012, 23.988], [3.512, 1.486, 18.591], [2.512, 5.855, 16.956], [6.124, 9.516, 22.462], [10.276, 7.659, 19.447], [2.012, 7.206, 15.509], [1.135, 4.785, 18.054], [8.511, 0.608, 19.875], [3.025, 7.9, 20.024], [1.418, 2.654, 20.101], [1.067, 9.203, 20.303], [6.368, 5.934, 20.387], [2.244, 6.014, 23.937], [0.874, 2.515, 22.457], [9.936, 9.514, 23.988], [5.009, 0.765, 22.171], [5.841, 0.258, 14.352], [5.398, 2.364, 14.229], [7.139, 0.741, 18.481], [10.258, 7.765, 22.174], [1.507, 8.823, 16.559], [5.01, 7.763, 22.175], [1.885, 10.367, 17.756], [10.26, 4.265, 22.172], [5.14, 4.305, 16.773], [2.244, 2.515, 23.93], [3.536, 6.009, 20.35], [8.79, 4.263, 23.566], [6.127, 2.514, 22.467], [7.247, 4.152, 19.794], [9.936, 6.014, 23.988], [7.093, 7.718, 19.732], [8.855, 9.081, 19.83], [5.009, 4.263, 22.174], [2.285, 0.762, 21.975], [4.815, 7.872, 19.05], [0.875, 6.015, 22.462], [2.244, 9.518, 23.935], [3.537, 4.262, 23.563], [7.494, 2.517, 23.944], [7.537, 4.26, 21.981], [8.755, 6.453, 19.481], [2.325, 4.607, 19.819], [3.193, 1.01, 16.586], [7.537, 0.77, 21.981], [5.062, 2.141, 16.415], [7.536, 7.764, 21.98], [4.684, 9.513, 23.986], [3.538, 0.762, 23.56], [3.685, 4.497, 18.151], [6.124, 6.013, 22.464], [6.869, 7.728, 17.714], [3.538, 7.763, 23.564], [7.494, 9.518, 23.935], [6.383, 9.571, 20.423], [2.287, 4.266, 21.976], [10.313, 0.85, 19.044], [8.789, 7.764, 23.564], [9.938, 2.513, 23.985], [10.258, 0.764, 22.17], [6.693, 4.284, 17.882], [7.431, 2.112, 15.209], [4.685, 2.512, 23.989], [2.626, 9.948, 15.35], [9.164, 2.772, 16.436], [1.919, 0.598, 19.677], [7.494, 6.015, 23.937], [10.014, 8.354, 17.375], [0.94, 6.153, 20.351], [2.287, 7.764, 21.98], [0.874, 9.514, 22.46], [8.79, 0.764, 23.565], [2.06, 7.039, 12.206], [3.028, 4.502, 15.573], [8.635, 3.845, 14.545], [10.326, 9.26, 15.412], [8.437, 2.931, 15.412], [1.452, 9.953, 12.327], [4.988, 9.47, 16.947], [1.686, 2.349, 16.339], [5.205, 0.698, 19.665], [2.527, 8.646, 13.505], [6.667, 0.28, 16.45], [6.005, 6.08, 13.026], [3.532, 9.884, 20.14], [8.85, 8.248, 11.666], [9.484, 9.049, 16.358], [10.417, 2.885, 18.22], [5.654, 4.345, 14.686], [8.812, 2.898, 19.618], [9.933, 4.395, 12.96], [1.088, 3.686, 13.976], [6.096, 2.592, 20.358]]}, "structure_after_r2SCAN": {"cell_angstrom": [10.5, 10.5, 29.0], "elements": "Si O O O O O O O O O Si O Si O O Si Si Si O O O O Si O O O O O Si O O Si O O O Si Si O O O O O O O O Si O Si O O Si Si Si O Si Si Si Si O O Si O O Si O O O Si O O Si O O O Hf Hf Hf O O Hf Hf O O O O Hf O O O Hf O O Hf O O O Hf O O Hf Hf Hf O Hf O O O O Hf O Hf O O O Hf Hf O O O O Hf O Hf O Hf O O O O Hf O O O O O O O Hf O O O O Hf Hf O O O O C O O O Tm Tm Tm Tm O O C Tm O O Tm O O", "tags": "101111111000101100001001001001001111110001001000101111111000110011000111211211111111222211121212121221211221222221112122212122121222112111211222111111111111111111111", "positions_angstrom": [[5.674, 9.694, 13.185], [1.604, 3.578, 8.421], [8.943, 1.728, 9.322], [3.685, 3.689, 10.122], [7.955, 5.958, 12.139], [8.149, 9.762, 9.693], [9.179, 0.592, 11.694], [4.959, 6.707, 11.234], [5.307, 9.123, 10.179], [5.848, 6.997, 8.784], [1.526, 3.075, 6.888], [8.261, 9.441, 5.157], [9.786, 1.733, 10.698], [1.726, 1.472, 6.823], [1.716, 8.096, 17.968], [1.32, 6.795, 10.814], [8.939, 3.014, 5.803], [4.393, 4.19, 6.83], [9.164, 0.213, 7.28], [5.529, 4.785, 5.772], [4.858, 1.314, 10.069], [5.599, 0.946, 5.986], [9.341, 0.075, 5.662], [0.765, 1.216, 10.239], [7.541, 5.536, 7.341], [2.897, 3.779, 6.224], [3.303, 2.558, 14.406], [0.413, 10.182, 5.4], [8.28, 0.438, 8.6], [8.248, 9.929, 15.605], [4.138, 5.215, 8.063], [7.196, 8.347, 5.789], [10.308, 6.237, 11.247], [6.853, 10.098, 12.12], [2.8, 10.169, 9.884], [1.897, 0.55, 11.151], [2.126, 8.825, 9.005], [4.21, 9.678, 12.549], [1.435, 9.415, 7.64], [3.192, 10.084, 5.752], [8.231, 4.339, 5.1], [9.788, 3.145, 11.394], [5.116, 2.912, 7.526], [6.744, 0.899, 8.315], [8.37, 6.779, 9.557], [7.1, 5.345, 5.782], [7.702, 2.66, 6.827], [7.386, 6.855, 8.285], [3.407, 7.83, 9.074], [7.171, 6.848, 5.101], [2.84, 4.563, 9.076], [4.852, 7.573, 9.901], [4.17, 2.451, 11.012], [5.992, 8.205, 13.772], [4.522, 10.354, 9.562], [8.786, 6.892, 11.112], [8.225, 9.848, 11.338], [1.708, 10.411, 6.384], [7.702, 8.119, 7.319], [9.097, 1.572, 5.011], [2.126, 3.647, 14.862], [4.142, 7.621, 16.448], [4.488, 10.1, 7.981], [6.295, 1.896, 7.124], [0.973, 8.094, 9.842], [2.888, 1.708, 11.652], [5.653, 8.899, 5.807], [4.717, 10.113, 6.372], [10.487, 3.394, 6.314], [5.203, 2.918, 12.147], [4.918, 8.732, 17.327], [1.994, 5.674, 9.853], [4.453, 6.648, 23.669], [3.242, 2.129, 18.352], [2.407, 6.406, 16.671], [5.892, 10.151, 22.142], [10.083, 8.298, 19.072], [1.706, 7.611, 15.227], [1.003, 5.354, 17.753], [8.361, 1.267, 19.615], [2.797, 8.514, 19.76], [1.188, 3.282, 19.829], [0.853, 9.806, 19.992], [6.212, 6.569, 20.061], [2.012, 6.65, 23.618], [0.642, 3.15, 22.137], [9.704, 10.15, 23.668], [4.777, 1.401, 21.851], [5.663, 0.488, 14.267], [5.338, 2.591, 14.089], [7.028, 1.35, 18.206], [10.026, 8.4, 21.854], [1.361, 9.303, 16.289], [4.778, 8.399, 21.855], [1.68, 10.864, 17.49], [10.028, 4.901, 21.853], [4.953, 4.466, 16.592], [2.012, 3.15, 23.61], [3.304, 6.631, 20.096], [8.558, 4.898, 23.246], [5.895, 3.15, 22.147], [7.064, 4.766, 19.486], [9.704, 6.649, 23.668], [6.9, 8.382, 19.434], [8.665, 9.714, 19.523], [4.778, 4.898, 21.854], [2.053, 1.397, 21.655], [4.663, 8.427, 18.876], [0.643, 6.651, 22.142], [2.012, 10.153, 23.615], [3.306, 4.897, 23.243], [7.263, 3.152, 23.624], [7.306, 4.895, 21.662], [8.525, 7.144, 19.012], [2.127, 5.221, 19.536], [3.076, 1.386, 16.384], [7.305, 1.405, 21.662], [4.986, 2.47, 16.307], [7.304, 8.399, 21.661], [4.453, 10.149, 23.666], [3.306, 1.398, 23.24], [3.596, 5.142, 17.916], [5.892, 6.648, 22.144], [6.548, 8.838, 17.345], [3.307, 8.398, 23.244], [7.262, 10.153, 23.615], [6.174, 10.206, 20.116], [2.056, 4.901, 21.656], [10.148, 1.455, 18.76], [8.557, 8.399, 23.245], [9.706, 3.148, 23.666], [10.026, 1.399, 21.85], [6.548, 4.883, 17.561], [7.307, 2.343, 15.026], [4.453, 3.147, 23.669], [2.606, 10.301, 15.125], [8.991, 3.144, 16.224], [1.715, 1.204, 19.396], [7.263, 6.651, 23.617], [9.806, 8.984, 16.964], [0.695, 6.774, 20.033], [2.055, 8.399, 21.66], [0.642, 10.15, 22.141], [8.558, 1.399, 23.245], [2.119, 7.148, 12.11], [2.992, 4.955, 15.379], [8.421, 4.108, 14.302], [10.332, 9.728, 14.956], [8.266, 3.218, 15.201], [1.386, 10.03, 12.208], [4.568, 10.356, 17.049], [1.556, 2.842, 16.176], [5.005, 1.306, 19.296], [2.531, 8.797, 13.396], [6.591, 0.495, 16.339], [5.988, 6.264, 13.025], [3.334, 10.485, 19.847], [8.825, 8.386, 11.702], [9.401, 9.557, 15.814], [10.304, 3.456, 17.918], [5.535, 4.595, 14.559], [8.637, 3.512, 19.328], [9.829, 4.585, 12.781], [1.053, 4.101, 13.798], [5.881, 3.233, 20.02]]}, "notes_on_the_results": {"known_limit": "Where our DFT code holds a lanthanide's 4f shell in the core, it uses pslibrary's PAW files with an added f projector. That projector was set by agreement with VASP, so a repeat in VASP isn't wholly independent. "}, "run_times": ["melt and quench of 2 cells with the learned potential PET-MAD, 64 runs (165 atoms): 2,733 to 6,020 s each on 4 vCPUs (AMD EPYC).", "r²SCAN relaxation in our DFT code, 126 runs (165 atoms): 150 to 1,183 s each on 16 vCPUs (AMD EPYC, Intel Xeon).", "HSE06 single point in our DFT code, 4 runs (165 atoms): 540 to 1,807 s each on 16 vCPUs (AMD EPYC, Intel Xeon)."]}